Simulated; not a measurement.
{"material": "amorphous Al₆₈P₁₄Si₁₁B₇ oxide", "family": "silicate glasses and oxynitrides", "design": {"base": "Al", "second": "Si", "second_percent": 11, "third": "B", "third_percent": 7, "fourth": "P", "fourth_percent": 14, "nitrogen": 0}, "nominal_atomic_percent": {"Al": 25.23, "B": 2.6, "O": 62.89, "P": 5.19, "Si": 4.08}, "method": "One cell of this glass, which learned potentials quenched from the melt and DFT then relaxed. One cell's values scatter about the glass's. Springs kept the hot anions from pairing. So fast a quench leaves more disorder than a real glass has, and the composition may really crystallise or unmix. VASP then calculated the cells in r²SCAN+rVV10 at one k-point, without spin. A cell counts as relaxed if no force is over 0.15 eV/Å. A learned potential proposes how the ions follow a strain or a field, and directions in which it slides are pinned. That can leave one cell's modulus a fifth too high. The moduli are Voigt's averages, an upper bound. Neighbours are counted within 1.32 times the cation's usual distance to its three nearest anions, and their means are over the cations. The mean bond length averages each kind of bond's median. The formation energy is from the elements' crystals and molecules, whose runs had their own cutoff and k-meshes, with no correction. The electrons' responses are plain r²SCAN's. The spectrum is of independent electrons on a finer mesh, with the empty bands raised by HSE06's shift. Tauc's line is fitted where α is 30,000 to 200,000 per cm, and no gap is given where it ends well below the cells' lowest transitions. The index is at 633 nm, from ε∞ in a finite field, with that spectrum's dispersion.", "check_against_measurements": {"summary": "Against measurements on dense films and bulk glasses of oxides and oxynitrides, this method's mean error, and its root-mean-square error in a change, were: density 1% low and 5% (45 cases); Young's modulus 18% low and 21% (29 cases); index 1% high and 3% (34 cases); dielectric constant κ 3% low and 37% (76 cases); Tauc gap 13% low and 23% (31 cases, and 1 with no value). Over amorphous materials of all sorts, they were 1% high and 2% for 50 bond lengths, and 1% high and 13% for 53 coordination numbers. No formation energy or thermal conductivity was compared.", "properties": {"density": {"bar": "met", "least_change_taken_as_resolved": "12%"}, "Young's modulus": {"bar": "missed, with an error in a change of 21% (23% among films), against a bar of 11% and 64% for predicting no change", "least_change_taken_as_resolved": "26%"}, "refractive index": {"bar": "missed, with an error in a change of 4.1% among films, against a bar of 3.5% and 19% for predicting no change", "least_change_taken_as_resolved": "7%"}, "dielectric constant κ": {"bar": "missed, with an error in a change of 37% (45% among films), against a bar of 15% and 90% for predicting no change", "least_change_taken_as_resolved": "57%"}, "Tauc gap": {"bar": "missed, with an error in a change of 23%, against a bar of 9% and 39% for predicting no change", "least_change_taken_as_resolved": "26%"}, "mean bond length": {"bar": "missed, with an error in a change of 2.7% among films, against a bar of 2% and 22% for predicting no change", "least_change_taken_as_resolved": "4%"}, "mean coordination number": {"bar": "missed, with an error in a change of 13% (15% among films), against a bar of 10% and 69% for predicting no change", "least_change_taken_as_resolved": "17%"}}}, "atoms_in_the_cell": {"Al": 26, "B": 3, "O": 64, "P": 5, "Si": 4}, "density_g_per_cm3": 2.868, "youngs_modulus_gpa": 101.703, "mean_coordination": 4.184, "mean_bond_length_angstrom": 1.716, "formation_energy_ev_per_atom": -3.008, "bulk_modulus_gpa": 75.895, "shear_modulus_gpa": 39.832, "failures": [], "structure_from_the_learned_potential": {"cubic_cell_side_angstrom": 10.542, "positions_angstrom": {"Al": [[4.268, 7.745, 9.332], [7.019, 7.374, 0.675], [1.232, 1.231, 3.579], [4.154, 0.573, 4.44], [9.299, 5.277, 4.966], [5.307, 0.871, 0.39], [2.897, 0.757, 1.519], [3.717, 3.719, 5.381], [8.425, 2.233, 0.444], [6.171, 2.17, 4.549], [9.356, 7.316, 9.154], [7.864, 9.916, 10.004], [0.439, 7.322, 4.825], [9.416, 1.216, 7.351], [4.5, 8.383, 1.698], [5.43, 4.932, 8.081], [3.411, 3.555, 10.347], [9.945, 6.135, 1.826], [0.17, 0.854, 0.211], [2.054, 2.166, 7.302], [9.349, 10.039, 4.717], [7.129, 6.871, 3.379], [0.547, 3.322, 9.074], [4.043, 6.45, 6.608], [6.168, 3.914, 0.202], [6.896, 9.989, 2.643]], "B": [[8.174, 5.232, 10.285], [1.175, 0.12, 5.743], [6.603, 9.629, 7.262]], "O": [[6.095, 3.259, 3.267], [6.302, 8.254, 2.459], [6.968, 9.6, 8.526], [7.926, 6.615, 5.048], [10.204, 4.383, 1.835], [0.898, 6.795, 1.096], [7.068, 4.518, 7.82], [8.966, 0.521, 0.196], [2.397, 6.375, 7.009], [4.487, 2.117, 5.267], [6.939, 2.805, 5.959], [2.039, 7.862, 4.556], [4.65, 4.784, 6.472], [5.343, 7.857, 0.168], [0.607, 10.281, 4.466], [2.175, 3.806, 6.373], [0.296, 5.815, 5.805], [3.299, 7.016, 1.737], [2.302, 3.0, 9.036], [3.886, 9.231, 8.459], [8.268, 2.396, 7.998], [3.694, 4.349, 3.787], [2.742, 7.104, 9.897], [2.972, 1.07, 3.261], [9.36, 5.865, 10.189], [4.945, 4.442, 1.332], [4.085, 10.083, 1.083], [1.123, 0.776, 1.705], [6.92, 5.824, 10.264], [6.552, 2.17, 0.426], [8.531, 7.052, 7.628], [3.342, 9.841, 5.404], [0.281, 8.115, 8.738], [1.687, 1.369, 5.607], [9.677, 8.399, 5.539], [5.123, 0.764, 9.198], [0.316, 2.712, 3.589], [2.433, 4.901, 0.492], [0.503, 4.856, 8.256], [4.913, 3.979, 9.423], [8.99, 4.182, 6.356], [8.31, 8.246, 10.318], [8.013, 3.923, 0.024], [5.465, 10.375, 6.902], [3.956, 8.947, 3.321], [6.669, 10.258, 0.873], [3.334, 0.976, 7.534], [1.143, 10.497, 9.613], [10.253, 2.538, 10.37], [8.851, 2.262, 2.175], [0.343, 2.115, 7.737], [9.011, 0.8, 5.748], [4.963, 6.66, 8.112], [8.171, 6.62, 1.954], [1.027, 9.955, 6.894], [7.185, 8.918, 6.218], [8.778, 4.088, 3.82], [5.883, 0.504, 3.796], [3.769, 2.013, 0.665], [10.147, 6.446, 3.591], [8.43, 9.74, 3.331], [5.791, 5.847, 3.414], [4.393, 7.568, 5.353], [9.441, 10.286, 8.315]], "P": [[9.682, 3.354, 2.83], [3.411, 8.504, 4.658], [7.817, 3.475, 6.998], [2.338, 6.431, 0.684], [4.406, 0.078, 8.072]], "Si": [[5.088, 4.483, 2.952], [0.419, 9.668, 8.424], [8.299, 7.736, 6.236], [1.334, 5.192, 6.947]]}}, "structure_relaxed_by_dft": {"cubic_cell_side_angstrom": 10.544, "positions_angstrom": {"Al": [[4.274, 7.758, 9.334], [7.02, 7.382, 0.683], [1.241, 1.236, 3.586], [4.156, 0.573, 4.454], [9.3, 5.281, 4.965], [5.304, 0.872, 0.393], [2.893, 0.75, 1.522], [3.713, 3.721, 5.381], [8.427, 2.23, 0.444], [6.173, 2.165, 4.559], [9.358, 7.315, 9.154], [7.856, 9.92, 10.012], [0.444, 7.318, 4.826], [9.422, 1.218, 7.343], [4.497, 8.382, 1.701], [5.424, 4.927, 8.082], [3.413, 3.557, 10.359], [9.953, 6.142, 1.823], [0.172, 0.846, 0.212], [2.058, 2.167, 7.307], [9.359, 10.04, 4.713], [7.132, 6.877, 3.374], [0.553, 3.318, 9.081], [4.042, 6.455, 6.621], [6.166, 3.915, 0.193], [6.892, 9.99, 2.648]], "B": [[8.176, 5.227, 10.299], [1.194, 0.112, 5.746], [6.611, 9.647, 7.262]], "O": [[6.083, 3.253, 3.273], [6.303, 8.256, 2.456], [6.98, 9.624, 8.526], [7.923, 6.621, 5.041], [10.204, 4.388, 1.837], [0.902, 6.801, 1.092], [7.06, 4.513, 7.824], [8.968, 0.519, 0.187], [2.398, 6.376, 7.025], [4.485, 2.122, 5.268], [6.933, 2.822, 5.959], [2.04, 7.861, 4.558], [4.643, 4.788, 6.473], [5.345, 7.86, 0.17], [0.608, 10.285, 4.464], [2.173, 3.81, 6.376], [0.295, 5.816, 5.81], [3.303, 7.01, 1.74], [2.308, 3.0, 9.038], [3.908, 9.236, 8.448], [8.271, 2.396, 7.985], [3.687, 4.36, 3.789], [2.744, 7.135, 9.91], [2.979, 1.058, 3.262], [9.358, 5.873, 10.205], [4.925, 4.417, 1.324], [4.09, 10.083, 1.089], [1.12, 0.777, 1.711], [6.912, 5.812, 10.299], [6.55, 2.171, 0.426], [8.532, 7.053, 7.628], [3.335, 9.84, 5.402], [0.283, 8.107, 8.737], [1.697, 1.37, 5.607], [9.68, 8.401, 5.538], [5.118, 0.771, 9.202], [0.319, 2.712, 3.584], [2.435, 4.919, 0.47], [0.497, 4.855, 8.267], [4.906, 3.973, 9.42], [8.98, 4.2, 6.359], [8.302, 8.247, 10.309], [8.018, 3.912, 0.007], [5.471, 10.406, 6.901], [3.962, 8.93, 3.326], [6.668, 10.26, 0.881], [3.332, 0.972, 7.537], [1.146, 10.489, 9.618], [10.267, 2.531, 10.376], [8.858, 2.271, 2.172], [0.344, 2.117, 7.734], [9.006, 0.798, 5.743], [4.962, 6.657, 8.125], [8.182, 6.637, 1.956], [1.05, 9.939, 6.893], [7.18, 8.92, 6.218], [8.788, 4.083, 3.825], [5.886, 0.498, 3.809], [3.761, 2.006, 0.664], [10.155, 6.441, 3.593], [8.43, 9.73, 3.334], [5.797, 5.848, 3.38], [4.388, 7.574, 5.368], [9.456, 10.289, 8.301]], "P": [[9.69, 3.358, 2.831], [3.408, 8.502, 4.659], [7.816, 3.482, 6.998], [2.34, 6.442, 0.682], [4.412, 0.088, 8.071]], "Si": [[5.08, 4.479, 2.945], [0.427, 9.663, 8.418], [8.3, 7.741, 6.234], [1.328, 5.194, 6.956]]}}, "run_times": ["melt and quench on the learned potential PET-MAD-S 1.6 (with VASP's single points, to correct its pressure), 6 runs (97 to 103 atoms): 6,734 to 9,221 s each on 4 vCPUs (AMD EPYC).", "r²SCAN+rVV10 relaxation in VASP, 6 runs (97 to 103 atoms): 268 to 539 s each on 16 vCPUs (AMD EPYC).", "r²SCAN response to a field in VASP, 4 runs (97 to 103 atoms): 536 to 1,740 s each on 16 vCPUs (AMD EPYC, Intel Xeon).", "r²SCAN+rVV10 force constants in VASP, 4 runs (97 to 103 atoms): 376 to 619 s each on 16 vCPUs (AMD EPYC, Intel Xeon).", "r²SCAN+rVV10 elastic constants in VASP, 6 runs (97 to 103 atoms): 631 to 870 s each on 16 vCPUs (AMD EPYC, Intel Xeon).", "HSE06 levels in VASP, 4 runs (97 to 103 atoms): 114 to 129 s each on 16 vCPUs (AMD EPYC, Intel Xeon).", "r²SCAN optical spectrum in VASP, 4 runs (97 to 103 atoms): 539 to 1,011 s each on 16 vCPUs (AMD EPYC)."]}